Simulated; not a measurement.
{"formula": "BN", "space_group": "Fmm2", "property": "a calculation that gave no result", "of": {"calculation": "a search for hops in a learned potential", "settings": {"ion": "N", "by": "vacancy"}}, "method": {"name": "a search for hops in a learned potential, for the crystal as relaxed in r²SCAN+rVV10", "program": "UPET 0.3.1, and the DFT code"}, "notes": ["The remaining notes are on the crystal's structure and ground state.", "The gap in r²SCAN+rVV10 is typically 20 to 30% too narrow, by our tests."], "structure": {"cell": {"a": 2.502, "b": 6.587, "c": 4.327}, "sites": [["B", "4a", 0, 0, 0], ["N", "4a", 0, 0, 0.3335]], "relaxed_in": "r²SCAN+rVV10", "starting_structure": "a calculated one from the Materials Project"}, "ground_state": {"method": "r²SCAN+rVV10", "program": "dft", "energy_above_hull_meV_per_atom": 0, "magnetic_order": "none"}, "notes_on_the_results": {"notes": ["No barrier is given for N by vacancies, since the search in the learned potential failed to reach the saddle of a hop that may decide the barrier, and a second search, in PET-OMat, gave no sound path either. So DFT had no sound path to calculate. The search ran in the learned potential PET-MAD, in a supercell of 64 atoms that repeats every 8.7 Å, with the crystal's lattice held. The vacancy and its saddles were then relaxed again in a cell of 256 atoms (13.2 Å), whose energies are given. The potential has no notion of charge. In PET-MAD the perfect supercell is slightly unstable: relaxed from small random shifts, its atoms end up to 0.37 Å from their sites, and its energy falls by 2.0 meV per atom, or 0.13 eV in all. The hops are those of the distorted supercell, with one of each kind standing for the rest. Energies are counted from the vacancy's lowest form. The lowest hop is one of 2.50 Å along ⟨101⟩, with its saddle at 4.60 eV. Of 6 candidate hops, 1 was followed to a saddle. As the potential relaxes them, without DFT, the hops that it followed to a saddle cross the crystal in the ac plane at 4.60 eV, which is at best an upper limit. That figure doesn't count as a value. Halfway along, and roughly relaxed by the potential in the smaller cell, one hop whose saddle wasn't reached lies at 4.43 eV. The search broke down there, so that is no result. Its band had its highest image at 4.98 eV when given up, which is no result either. The search was then repeated with PET-OMat as the potential. As the potential relaxes them, without DFT, the hops that it followed to a saddle cross the crystal along a at 2.04 eV, which fails a check and may be far off. That figure doesn't count as a value. Halfway along, and roughly relaxed by the potential in the smaller cell, one hop whose saddle wasn't reached lies at 4.21 eV. The search broke down there, so that is no result. Its band had its highest image at 4.79 eV when given up, which is no result either. Every barrier, place, length and energy here, but the perfect crystal's, comes from structures that the learned potential relaxed and DFT didn't. Fixed settings of the search for hops, unless a run says otherwise: BFGS relaxes the defect's forms to 0.015 eV/Å or for 150 steps, whichever comes first. Each hop is first relaxed halfway along, in up to 5 of the roomiest ways past the atoms in between. Only hops that may bear on a barrier, and a few more, get a band, by one of those ways. Another way gets one only if its middle lies below that band's top, so a lower way can be missed. A band starts with 5 to 9 images between its ends, and has springs of 1 eV/Å² and the improved tangent. FIRE moves it to 0.3 eV/Å or for 25 steps, and then, with its top image climbing and looser limits for the others, to 0.04 eV/Å or for 80 steps. A band that passes a resting place is split there. A top image that hasn't settled is then moved on its own, by BFGS. A hop is given up if its ends relax to other places, if over 0.12 eV/Å is left on its top image, or if an atom jumps over 2.2 Å between images. In a larger cell BFGS relaxes each form and saddle to 0.01 eV/Å or for 110 steps, with a saddle kept from moving along its band. Any band still running 120 minutes into the search is stopped, and so is any relaxation at 180 minutes. Within one search, any second potential only recalculates the energies, with no atom moved, and its figures aren't given here."]}, "run_times": {"this_calculation": ["The learned potential PET-MAD, relaxations and nudged elastic bands for a vacancy's hops, then single points of the smaller cell in PET-OMat (63 atoms, at least 1 path, minima and saddles relaxed again with 255 atoms): 10 min on 16 vCPUs (AMD EPYC).", "The learned potential PET-OMat, relaxations and nudged elastic bands for a vacancy's hops, then single points of the smaller cell in PET-MAD (63 atoms, at least 4 paths, minima and saddles relaxed again with 255 atoms): 18 min on 16 vCPUs (Intel Xeon).", "Together these used 7.4 vCPU-hours."]}}